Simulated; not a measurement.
{"property": "capture of carriers at a defect's level", "host": "monoclinic HfO₂", "formula": "HfO2", "space_group": "P2_1/c", "defect": "Nb on a site of Hf next to Y on a site of Hf", "symbol": "Nb_Hf–Y_Hf", "level": "(+1/0)", "series": ["Capture at the levels of Nb_Hf–Y_Hf in monoclinic HfO₂", "Capture at the (+1/0) level of Nb_Hf in monoclinic HfO₂, alone and with a neighbouring defect", "Capture at the (+1/0) level of Y_Hf in monoclinic HfO₂, alone and with a neighbouring defect"], "method": "Every value is calculated by DFT, and not measured, in our plane-wave PAW DFT code. Each is under its method's name: the screened hybrid HSE06; DD-r²SCAN, which is r²SCAN with a share of 1/ε∞ = 0.22 of unscreened exact exchange; the middle-range hybrid HISS; or plain r²SCAN, whose gap is too narrow. The cell has 144 sites, on r²SCAN's lattice, with one mean-value k-point and smooth cutoffs centred on 510 eV (HSE06 and HISS) and 540 eV (DD-r²SCAN and r²SCAN). Each charge's start came from a search of many sites, shapes and spins in r²SCAN and HSE06, on an earlier build. HSE06 relaxed those starts. To find two states that a downhill path joins, one charge's structure is then given the other charge and relaxed. Each method relaxed both states at those spins, and followed each along the line through the minima, with closed shells kept unpolarised. Lower electronic states were searched for at both minima's structures, and not at the other points. The points take a looser SCF tolerance than the default, which moved a test's energy by under 0.2 meV. Where the carrier leaves its orbital on the defect, the difference of the two curves is extended as a straight line. Levels have Kumagai and Oba's correction (Phys. Rev. B 89, 195205), and count from that method's own band edges. The ions beyond the cell are added, as a second vibration that a point charge displaces, to the relaxation energies, Huang–Rhys factors, light, barriers and cross-sections. Cross-sections follow Alkauskas, Yan and Van de Walle (Phys. Rev. B 90, 075202), on each method's anharmonic curves. All take HSE06's electron–phonon coupling with the bands within 26 meV of the edge, uncorrected for the cell's charge, and a point charge's Sommerfeld factor at HSE06's harmonic mean mass. That analysis is by our own code. There is no spin–orbit coupling, dispersion term, vibrational entropy or narrowing of the gap by vibrations.", "lab_check": {"result": "This kind missed most of the marks that were set before it was compared with measurements. Only its levels passed. The figures are HSE06's, mostly for Si, Ge and GaN, and no gate oxide or silicon nitride was checked.", "levels": "Passed in HSE06 and DD-r²SCAN, and missed in the other two. 55 of 57 were found, and missed by 0.13 eV on average (10% of the gap), and by up to 0.67. DD-r²SCAN's missed by 0.13, HISS's by 0.18 and r²SCAN's by 0.28. Differences within a host missed by 0.14 eV, which is 90% of their mean size, though those over 0.2 eV had the right sign in 93% of pairs. The only three in oxides (Ga₂O₃ and ZnO) were all about 0.4 eV too shallow (34 to 71% of their depth). HSE06's gaps of GaN and AlN are 8% too narrow, and the other hybrids' 5 to 16% too wide. Oxides' gaps may be further off.", "relaxation_energies": "Missed. 20 were too large by 0.17 eV on average (53% of the measured mean), as an offset and not a factor, and the other hybrids' were larger still. In GaN about 0.07 eV of that comes from how the measured ones are defined. Changes within a host were good to 28%, and those over 0.1 eV had the right sign in 96% of pairs. Ten phonon energies were 37% too low, largely as they leave out the ions beyond the cell.", "light": "Missed. All 16 energies were too low, by 0.45 eV on average (17%; DD-r²SCAN's missed by 12% and HISS's by 11%) and by up to 1.3 in ZnO, though changes over 0.2 eV within a host all had the right sign. Ten widths in GaN were within 11% on average, but their order was unreliable.", "cross_sections": "Missed badly. 30 of 44 got a value. The 16 that release under three times their relaxation energy were off by a median factor of 10, and by up to 10⁵. The other 14 were off by a median factor of about 6,000, and by up to 10¹⁰ or more, nearly all too low, as were all 7 at attractive centres.", "barriers": "Missed. The cross-sections' own had a value for only 11, which missed by 0.02 eV on average, or as much as their size. Of the 16 classical barriers on the curves, 8 were under 0.1 eV, and the rest were 0.12 to 2.3 eV. So a high barrier or a small cross-section here doesn't show that the real capture is slow."}, "known_error": "A random sample, of 69 levels of 25 defects, was repeated in HSE06 in a cell about twice as large, at one k-point. In gaps over 2 eV the levels moved by 0.3% of the gap on average, the relaxation energies by 1.5% of their mean and the barriers by 5% of theirs. In narrower gaps those were 1.3%, 7% and 27%, the last mostly in a few cases. Cross-sections typically moved under twofold, but at worst by over 10⁵ (in Ge). By the later, fuller set of those repeats, about one in nine distances between the minima, and one in seven Huang–Rhys factors, moved by 10% or more. Searching 26 crossings in all coordinates changed their barriers by about 20% of their mean, and lowered 5 by over 0.1 eV. In a small cell, VASP's HSE06 repeated 172 sums of the two relaxation energies to 0.3% of their mean in the wider gaps, and to 0.5% in the narrower. In one more it ended in another electronic state, and was 55% higher. A barrier that rests on an extended curve is rough. Searching 61 defects again, with three times the random moves, found a lower state at 7 of their 183 stable charges (4%).", "definitions": "Q is the mass-weighted distance along the straight line from the higher charge's minimum (x = 0) to the lower's (x = 1). A charge's relaxation energy is its energy at the other's structure above its own minimum. Its phonon energy is from the cell's curvature along Q about that minimum, and its Huang–Rhys factor counts the phonons in its relaxation. A barrier on the curves is the least classical energy at which the two states meet, with the carrier at its band's edge. Tunnelling or a crossing off the line can make a real activation energy far lower, and a repulsive centre's field adds to it. Marcus's is (released − λ)²/4λ, for the mean relaxation energy λ, where the two are within twofold. A capture is inverted if it releases more than the final charge's relaxation energy. Light's energies are vertical ones, between the level and that band's edge. They're given where they lie in the gap and both charges keep the carrier on the defect, and don't show that it glows. A width is at half height, for a Gaussian. It takes one vibration along the line for all those in the cell, and so is narrower than they would give wherever soft and stiff ones both take part. A cross-section is for direct capture by many phonons alone, into one final structure, and is the coefficient over √(3kT/m), with the density-of-states mass. It leaves out capture through excited or hydrogen-like states, other vibrations, Auger capture and light, so a real one can be far larger. The carrier is taken to be in its band, though many oxides trap holes by themselves. A host's atom between the sites, with an empty site beside it, has sometimes just swung aside by about 1 Å, with its bonds whole. A small v is a vacancy.", "notes_with_values_in_HSE06_unless_they_name_another_method": ["In this host HSE06 traps a hole with no defect, about 0.11 eV from its band's edge. So a defect binds one only by as much as its level is deeper than that.", "Some of these results are doubtful; see the notes after them."], "band_gap_eV": {"HSE06": 5.72, "DD-r²SCAN": 6.58, "HISS": 6.58, "r²SCAN": 4.59}, "level_above_valence_band_eV": {"HSE06": 0.3, "DD-r²SCAN": 0.78, "HISS": 0.81}, "distance_between_the_minima_u½Å": {"HSE06": 3.32, "DD-r²SCAN": 3.53, "HISS": 3.65}, "longest_move_of_an_atom_Å": {"HSE06": 0.16, "DD-r²SCAN": 0.17, "HISS": 0.18}, "part_of_each_relaxation_energy_from_ions_beyond_the_cell_eV": 0.28, "states": [{"charge": 1, "net_spin_μB": 1, "structure_in_HSE06": "One Nb lies on a 7-fold site of Hf, with 7 O at 1.88 to 2.24 Å. One Y lies on a 7-fold site of Hf, with 7 O at 2.16 to 2.37 Å. Those two atoms are 3.96 Å apart.", "relaxation_is_a_rough_one_from_an_extended_curve_in": "HSE06, DD-r²SCAN and HISS", "relaxation_energy_eV": {"HSE06": 1.0, "DD-r²SCAN": 1.22, "HISS": 1.34}, "phonon_energy_meV": {"HSE06": 25, "DD-r²SCAN": 26, "HISS": 26}, "Huang_Rhys_factor": {"HSE06": 32.0, "DD-r²SCAN": 40.0, "HISS": 43.0}}, {"charge": 0, "net_spin_μB": 0, "structure_in_HSE06": "One Nb lies on a 7-fold site of Hf, with 7 O at 1.87 to 2.24 Å. One Y lies on a 7-fold site of Hf, with 7 O at 2.15 to 2.32 Å. Those two atoms are 3.95 Å apart.", "relaxation_energy_eV": {"HSE06": 1.28, "DD-r²SCAN": 1.38, "HISS": 1.47}, "phonon_energy_meV": {"HSE06": 28, "DD-r²SCAN": 28, "HISS": 28}, "Huang_Rhys_factor": {"HSE06": 39.0, "DD-r²SCAN": 42.0, "HISS": 45.0}}], "electron_capture": {"reaction": "Nb_Hf–Y_Hf(+1) + e⁻ → Nb_Hf–Y_Hf(0)", "centre": "attractive", "energy_released_eV": {"HSE06": 5.42, "DD-r²SCAN": 5.8, "HISS": 5.76}, "barrier_on_the_curves_eV": {"HSE06": "over 2.5", "DD-r²SCAN": "over 2.5", "HISS": "over 2.5"}, "Marcus's_barrier_eV": {"HSE06": "over 2.5", "DD-r²SCAN": "over 2.5", "HISS": "over 2.5"}, "emitted_light_eV": {"HSE06": 4.15, "DD-r²SCAN": 4.42, "HISS": 4.29}, "its_width_at_0_K_eV": {"HSE06": 0.54, "DD-r²SCAN": 0.54, "HISS": 0.55}, "doubts_on_the_cross_section": "In HSE06 the capture releases over three times its relaxation energy, where one vibration gives far too little, and other routes usually take over. An attractive centre often captures much faster through its hydrogen-like states.", "direct_multiphonon_cross_section_at_300_K_cm²": {"HSE06": "under 1e-24", "DD-r²SCAN": "under 1e-24", "HISS": "under 1e-24"}, "in_HSE06": {"coupling_eV_per_u½Å": 0.0057, "coupling_taken_at": "Nb_Hf–Y_Hf(+1)", "Sommerfeld_factor_at_300_K": 10.0}}, "hole_capture": {"reaction": "Nb_Hf–Y_Hf(0) + h⁺ → Nb_Hf–Y_Hf(+1)", "centre": "neutral", "energy_released_eV": {"HSE06": 0.3, "DD-r²SCAN": 0.78, "HISS": 0.81}, "barrier_rests_on_an_extended_curve_in": "HSE06, DD-r²SCAN and HISS", "barrier_on_the_curves_eV": {"DD-r²SCAN": 0.04, "HISS": 0.06}, "Marcus's_barrier_eV": {"HSE06": 0.15, "DD-r²SCAN": 0.05, "HISS": 0.06}, "absorbed_light_that_frees_the_carrier_eV": {"HSE06": 1.57, "DD-r²SCAN": 2.16, "HISS": 2.29}, "doubts_on_the_cross_section": "A value over 1.4e-14 cm² passes what s-wave scattering allows at 300 K, so it only shows that the capture is very fast.", "direct_multiphonon_cross_section_at_300_K_cm²": {"HSE06": 9.7e-16, "DD-r²SCAN": 3.3e-14, "HISS": 2e-14}, "its_range_among_the_hybrids_in_decades": 1.5, "in_HSE06": {"coupling_eV_per_u½Å": 0.063, "coupling_taken_at": "Nb_Hf–Y_Hf(+1)", "Sommerfeld_factor_at_300_K": 1.0, "coefficient_at_300_K_cm³_per_s": 6.4e-09, "cross_section_cm²": {"150 K": 1.3e-16, "450 K": 2.5e-15}, "its_activation_energy_near_300_K_eV": 0.07}}, "agreement_between_methods": {"the_level_lies": {"in the gap's lower half": "HSE06, DD-r²SCAN and HISS"}, "the_lower_barrier_on_the_curves_is": {"the hole's": "HSE06, DD-r²SCAN and HISS"}, "the_electron's_capture_is": {"inverted": "HSE06, DD-r²SCAN and HISS"}, "the_hole's_capture_is": {"not inverted": "HSE06, DD-r²SCAN and HISS"}, "range_of_λ_among_the_hybrids_as_percent_of_its_mean": 21}, "atoms_in_HSE06": {"orbital_that_takes_the_carrier": "By Löwdin's projections at x = 0.5 and one k-point, which can make like atoms differ, it has 53% on O13 (mostly p), 10% on O14 (mostly p) and 8% on O15 (mostly p), and 8% on the half of the atoms that is furthest from the defect.", "bonds_and_near_distances_that_change_most_Å_from_+1_to_0": ["Hf2–O13 2.155 → 2.010", "O19–Hf2 2.117 → 2.246", "Hf1–O13 2.141 → 2.025", "O13–Y1 2.366 → 2.251", "Hf1–O16 2.104 → 2.202", "Hf1–O18 2.159 → 2.245"], "columns": "atom | place at x = 0, in Å from the defect's middle | move to x = 1, in Å | moments at x = 0 and 1, in μB | Bader charges likewise", "nearest_atoms": ["Nb1 | 1.43 1.35 -0.20 | 0.00 0.00 0.00 | 0.00 0.00 | 2.94 2.94", "Y1 | -1.43 -1.35 0.20 | -0.01 0.03 0.04 | 0.01 0.00 | 2.27 2.27", "O1 | -0.14 0.34 -0.44 | 0.01 0.00 -0.04 | 0.02 0.00 | -1.25 -1.25", "O2 | 0.33 2.79 0.46 | 0.00 -0.01 0.01 | 0.00 0.00 | -1.28 -1.28", "O3 | 0.75 1.95 -2.05 | 0.00 0.01 -0.01 | 0.00 0.00 | -1.31 -1.32", "O4 | 2.97 2.40 -1.13 | 0.00 0.00 0.00 | 0.00 0.00 | -1.36 -1.36", "O5 | 2.07 -0.11 1.16 | 0.01 0.03 -0.01 | 0.01 0.00 | -1.36 -1.36", "O6 | 0.41 -2.40 0.59 | -0.01 0.02 -0.03 | 0.01 0.00 | -1.37 -1.36", "O7 | 2.56 2.33 1.41 | 0.00 0.02 0.01 | 0.00 0.00 | -1.37 -1.38", "O8 | -2.16 -2.84 -1.25 | 0.00 0.00 0.01 | 0.00 0.00 | -1.41 -1.41", "O9 | 2.51 -0.21 -1.39 | 0.00 -0.01 -0.01 | 0.00 0.00 | -1.39 -1.39", "O10 | -2.58 -2.87 1.47 | -0.02 -0.02 0.00 | 0.01 0.00 | -1.41 -1.41", "O11 | -3.02 -0.11 1.31 | -0.07 0.00 -0.03 | 0.01 0.00 | -1.41 -1.42", "O12 | -2.57 -0.19 -1.44 | 0.00 0.01 -0.01 | 0.00 0.00 | -1.41 -1.42", "O13 | -0.59 -0.56 2.26 | -0.08 -0.04 -0.03 | 0.74 0.00 | -0.87 -1.36", "Hf1 | 1.16 -1.79 2.43 | -0.15 0.06 -0.01 | 0.00 0.00 | 2.75 2.76", "Hf2 | -1.98 0.96 2.90 | 0.10 -0.09 -0.04 | 0.00 0.00 | 2.77 2.76", "O14 | -0.15 1.89 3.06 | -0.01 0.10 0.08 | 0.09 0.00 | -1.32 -1.36", "O15 | -0.19 -3.12 3.15 | 0.02 -0.10 -0.01 | 0.06 0.00 | -1.33 -1.36", "O16 | 2.69 -2.84 1.45 | -0.04 0.03 0.00 | 0.00 0.00 | -1.40 -1.41", "O17 | -1.16 0.24 4.75 | 0.02 0.01 0.02 | 0.02 0.00 | -1.35 -1.36", "O18 | 2.18 -2.79 4.05 | -0.03 0.02 0.01 | 0.00 0.00 | -1.41 -1.41", "O19 | -2.97 2.43 4.05 | 0.00 0.00 0.00 | 0.00 0.00 | -1.40 -1.41"]}, "curves_in_HSE06": {"columns": "x | Q in u½Å | the cell's energy in eV above its own minimum, of Nb_Hf–Y_Hf(+1) | of Nb_Hf–Y_Hf(0). Brackets mark a point that the curve leaves out, as one charge's electrons are changing their state there or before it, and a dash one that wasn't obtained.", "points": ["-1.70 | -5.67 | 2.606 | 6.831", "-1.26 | -4.20 | 1.405 | 4.839", "-0.84 | -2.79 | 0.608 | 3.242", "-0.44 | -1.46 | 0.161 | 2.010", "0.00 | 0.00 | 0.000 | 0.991", "0.25 | 0.83 | 0.048 | 0.564", "0.50 | 1.66 | 0.172 | 0.254", "0.75 | 2.49 | (0.302) | 0.064", "1.00 | 3.32 | (0.340) | 0.000", "1.37 | 4.55 | (0.486) | 0.147", "1.74 | 5.80 | (0.925) | 0.610", "2.12 | 7.04 | (1.697) | 1.411", "2.50 | 8.31 | (2.866) | 2.613"]}, "host_crystal": {"primitive_cell_Å": ["5.1136 0.0000 -0.0068", "0.0000 5.1816 0.0000", "-0.8647 0.0000 5.2237"], "supercell_matrix": [[-1, 2, -1], [1, 2, 1], [2, -1, -1]], "nearest_image_Å": 12.4, "means_over_directions_in_r²SCAN": {"optical_permittivity": 4.55, "static_permittivity": 17.6, "mean_longitudinal_optical_phonon_meV": 83}, "masses_of_one_band_and_valley_in_HSE06": {"electron": {"density_of_states": 1.6, "harmonic_mean": 1.3}, "hole": {"density_of_states": 3.1, "harmonic_mean": 2.7}}}, "notes_on_the_results": {"notes_with_values_in_HSE06_unless_they_name_another_method": ["In r²SCAN a carrier spread over the cell on relaxing, so there are no values.", "With no defect, this host traps two holes in HSE06 as an O–O bond, and this level is little deeper than that, if at all. "]}, "run_times": ["HSE06 relaxation and search for lower electronic states in our DFT code, 3 runs (144 atoms): 31 to 54 s each on one H100.", "HSE06 in our DFT code: both charges' relaxations, the points of both curves, and the searches for lower electronic states (144 atoms): 344 s on one H100.", "HSE06 relaxation of the perfect supercell, and band edges in the primitive cell, in our DFT code (144 atoms): 19 s on one H200.", "HSE06 electron–phonon couplings with the band edges in our DFT code (144 atoms): 140 s on one H100.", "DD-r²SCAN in our DFT code: both charges' relaxations, the points of both curves, and the searches for lower electronic states (144 atoms): 341 s on one H100.", "DD-r²SCAN relaxation of the perfect supercell, and band edges in the primitive cell, in our DFT code (144 atoms): 17 s on one H200.", "HISS in our DFT code: both charges' relaxations, the points of both curves, and the searches for lower electronic states (144 atoms): 426 s on one H100.", "HISS relaxation of the perfect supercell, and band edges in the primitive cell, in our DFT code (144 atoms): 49 s on one H200.", "r²SCAN in our DFT code: both charges' relaxations, the points of both curves, and the searches for lower electronic states (144 atoms): 1,105 s on 32 vCPUs (AMD EPYC 9755).", "r²SCAN relaxation of the perfect supercell, and band edges in the primitive cell, in our DFT code (144 atoms): 20 s on 32 vCPUs (AMD EPYC)."]}